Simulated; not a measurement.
{"formula": "Ca2InSi", "space_group": "Amm2", "property": "electric field gradients and quadrupole couplings", "method": {"name": "r²SCAN", "program": "dft", "known_error": "In our tests on 74 crystals, 83 quadrupole couplings of various elements lay typically 10% from the measured ones, and within 25% four times in five, though small ones can be far off."}, "notes": ["The gradients are for atoms at rest. Vzz is the tensor's principal value of largest size. A coupling is the size of eQVzz/h, for the isotope's tabulated quadrupole moment Q (Stone, IAEA, INDC(NDS)-0833, 2021). A site's number counts its element's sites in the structure's order.", "Spin–orbit coupling is left out, which can move the gradients at and beside In. In our tests it moved some heavy elements' by next to nothing, and Bi's in Bi₂Se₃ by over half."], "caution": "Some of these results are doubtful; see the notes after them.", "structure": {"cell": {"a": 4.282, "b": 4.54, "c": 11.304}, "sites": [["Ca", "2a", 0, 0, 0], ["Ca", "2b", 0.5, 0, 0.2812], ["In", "2a", 0, 0, 0.7078], ["Si", "2b", 0.5, 0, 0.5617]], "relaxed_in": "r²SCAN", "starting_structure": "a calculated one from the Open Quantum Materials Database"}, "values": {"sites": {"Ca1": {"Vzz_1e21_V_per_m2": 0.38, "asymmetry": 0.38, "isotope": "43Ca", "quadrupole_coupling_size_MHz": 0.376, "highest_NQR_line_MHz": 0.079}, "Ca2": {"Vzz_1e21_V_per_m2": 1.26, "asymmetry": 0.23, "isotope": "43Ca", "quadrupole_coupling_size_MHz": 1.24, "highest_NQR_line_MHz": 0.265}, "In": {"Vzz_1e21_V_per_m2": -5.81, "asymmetry": 0.33, "Vzz_axis": "along c", "isotope": "115In", "quadrupole_coupling_size_MHz": 108, "highest_NQR_line_MHz": 17.9}, "Si": {"Vzz_1e21_V_per_m2": -1.29, "asymmetry": 0.97}}}, "ground_state": {"method": "r²SCAN", "program": "dft", "energy_above_hull_meV_per_atom": 43, "magnetic_order": "none"}, "notes_on_the_results": {"notes": ["By Löwdin's projections, In's p orbital along the axis of Vzz holds 0.92 electrons, and the two across it 0.82 each on average. These counts move charge from anions to cations, so they compare only between sites with like neighbours, and to about 0.03 electron. In our tests an imbalance of under 0.2 electron followed the gradient poorly.", "At Ca1, Ca2 and Si, a coarser mesh of k-points may change the gradient by up to a quarter, or by 0.04 × 10²¹ V/m² where it is small.", "Where the asymmetry is near 1, Vzz's sign and axis say little."]}, "run_times": {"this_property": ["r²SCAN single point with electric field gradients, 2 runs (4 atoms): 22 s (3,600 k-points) and 63 s (9,600 k-points) on 16 vCPUs (Intel Xeon).", "r²SCAN single point (4 atoms, 1,944 k-points): 54 s on 4 vCPUs (Intel Xeon).", "Together these used 26 vCPU-minutes."]}}